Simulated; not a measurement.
{"formula": "HfPdSi", "space_group": "Pnma", "property": "electric field gradients and quadrupole couplings", "method": {"name": "r²SCAN", "program": "our DFT code", "known_error": "In our tests on 74 crystals, 83 quadrupole couplings of various elements lay typically 10% from the measured ones, and within 25% four times in five, though small ones can be far off."}, "notes": ["The gradients are for atoms at rest. Vzz is the tensor's principal value of largest size. A coupling is the size of eQVzz/h, for the isotope's tabulated quadrupole moment Q (Stone, IAEA, INDC(NDS)-0833, 2021).", "Spin–orbit coupling is left out, which can move the gradients at and beside Hf. In our tests it moved some heavy elements' by next to nothing, and Bi's in Bi₂Se₃ by over half.", "The gradient at Pd is what is left of large parts that cancel. In our repeats of gradients over 0.3 × 10²¹ V/m² that passed our other checks, our DFT code's and VASP's sizes differed by over a quarter at 3 of 36 sites of Pd and 12 of 55 of Pt."], "caution": "Some of these results are doubtful; see the notes after them.", "structure": {"cell": {"a": 6.572, "b": 3.869, "c": 7.563}, "sites": [["Hf", "4c", 0.0274, 0.25, 0.1792], ["Pd", "4c", 0.1425, 0.25, 0.5621], ["Si", "4c", 0.2587, 0.25, 0.876]], "relaxed_in": "r²SCAN", "starting_structure": "a measured one from the Crystallography Open Database"}, "values": {"sites": {"Hf": {"Vzz_1e21_V_per_m2": -7.88, "asymmetry": 0.0, "Vzz_axis": "towards a neighbouring Pd", "isotope": "177Hf", "quadrupole_coupling_size_MHz": 642, "highest_NQR_line_MHz": 138}, "Pd": {"Vzz_1e21_V_per_m2": -2.06, "asymmetry": 0.34, "isotope": "105Pd", "quadrupole_coupling_size_MHz": 32.8, "highest_NQR_line_MHz": 9.63}, "Si": {"Vzz_1e21_V_per_m2": 2.0, "asymmetry": 0.14}}}, "ground_state": {"method": "r²SCAN", "program": "our DFT code", "energy_above_hull_meV_per_atom": 0, "magnetic_order": "none"}, "notes_on_the_results": {"notes": ["Among the atoms of Hf, Vzz lies along 2 different directions.", "At Pd and Si, a coarser mesh of k-points may change the gradient by up to a quarter, or by 0.04 × 10²¹ V/m² where it is small.", "The remaining notes are on the crystal's structure and ground state.", "Learned potentials relaxed some other structures of this formula and put them higher, and DFT didn't calculate them, so one may still be lower."]}, "run_times": {"this_property": ["Our DFT code, r²SCAN single point with electric field gradients, 2 runs (12 atoms): 9 s (480 k-points) and 18 s (924 k-points) on 16 vCPUs (AMD EPYC)."]}}